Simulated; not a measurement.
{"formula": "MnB", "space_group": "Pnma", "property": "thermal expansion", "method": {"name": "the quasi-harmonic approximation to first order (Grüneisen's relation), by finite displacements in r²SCAN", "program": "The DFT code for the forces and stresses, with our own scripts for the phonons and their sums", "known_error": "In our test of r²SCAN on 24 metals, mostly elements, the mean coefficient near 300 K was typically 10% from the measured one, and nine in ten were within 27%, while along an axis r²SCAN and PBEsol differed by up to 7 × 10⁻⁶/K in seven metals, and by 17 in a layered one."}, "notes": ["Those differ slightly, which adds to the error of any difference between the runs, and can by itself fail a check.", "The phonons are frozen waves at 3 special wavevectors, in supercells of up to 32 atoms, with the crystal pulled and pushed by up to 0.8%.", "The modes and the stiffness are kept as at 0 K, so above 300 K a real crystal's coefficient usually rises further than these do.", "The full quasi-harmonic approximation, which lets the crystal soften as it swells and here, as a simplification, takes each frequency as a straight line in the strain, is no surer than the first order.", "The listed modes are at the volume of 0 K, and their Grüneisen parameters are for pressure from all sides. A single mode's is less sure than a group's, above all at a low frequency.", "In a metal the axes are much less sure than their mean.", "Left out are defects, melting and other changes of phase, and any anharmonicity beyond the modes' shift with strain.", "The spins are held in their order of 0 K at every temperature, so the change of volume as that order is lost, as in Invar, is left out too, as is their heat capacity.", "Heat's excitation of an ion's low-lying d or f levels isn't calculated, so where such levels are unequally filled the axes can be far off.", "In our test of r²SCAN on magnetic metals, the mean coefficient was 1% too high for Fe, 18% too high for Co, 19% too low for Ni (against values from memory), and 2.4 times the measured one for Cr, which is near its Néel point.", "A mean coefficient is over the directions, and at one temperature unless a range is named. The bulk moduli are Reuss's bound. Those at 0 and 300 K are the static lattice's at those temperatures' volumes, so they have only the softening that comes from swelling. The modes are grouped by frequency, and their Grüneisen parameters are weighted by heat capacity. Those, the thermal pressures and any compliances are at the volume of 0 K with zero-point motion, and the mean coefficient is the thermal pressure over three times the modulus there.", "Wavevectors q are in the reciprocal axes of the conventional cell.", "The remaining notes are on the crystal's structure and ground state.", "r²SCAN can give a metal moments that are too large, or that the real one lacks, and can choose the wrong order."], "values": {"mean_linear_expansion_at_300_K_1e-6_per_K": 7.1, "expansion_by_axis_at_300_K_1e-6_per_K": {"a": 8.7, "b": 5.1, "c": 7.4}, "thermal_pressure_by_axis_at_300_K_MPa_per_K": {"a": 5.2, "b": 5.2, "c": 5.7}, "compliances_at_0_K_per_TPa": {"S11": 3.21, "S22": 2.21, "S33": 2.17, "S12": -0.85, "S13": -0.61, "S23": -0.34}, "mean_linear_expansion_by_temperature_1e-6_per_K": {"100 K": 1.9, "200 K": 5.1, "300 K": 7.1, "400 K": 8.1, "500 K": 8.7, "700 K": 9.4, "1000 K": 9.8, "1300 K": 10.0}, "mean_linear_expansion_from_300_to_1000_K_1e-6_per_K": 9.0, "fully_quasi_harmonic_expansion_at_300_K_1e-6_per_K": 7.3, "electrons_part_of_expansion_1e-6_per_K": 0.1, "mean_gruneisen_parameter_at_300_K": 1.53, "mean_frequency_by_half_of_the_modes_cm-1": {"lower": 260, "upper": 600}, "gruneisen_parameter_by_half_of_the_modes": {"lower": 1.5, "upper": 1.5}, "part_of_mean_expansion_by_half_of_the_modes_1e-6_per_K": {"lower": 4.4, "upper": 2.6}, "thermal_pressure_at_300_K_MPa_per_K": 5.3, "zero_point_swelling_percent_of_volume": 0.9, "volume_at_300_K_Å3_per_atom": 8.42, "density_at_300_K_g_per_cm3": 6.48, "static_bulk_modulus_GPa": 261, "bulk_modulus_at_0_K_GPa": 251, "bulk_modulus_at_300_K_GPa": 248, "heat_capacity_at_constant_pressure_at_300_K_J_per_K_mol_atoms": 17.8, "specific_heat_at_300_K_J_per_g_K": 0.543, "electrons_part_of_heat_capacity_J_per_K_mol_atoms": 0.2, "calculated_wavevectors": [{"at": "q = (1/4, 0, 1/4)", "percent_of_zone": 25.0, "modes_as_cm-1_and_gruneisen_parameter": [[120, 1.1], [141, 1.4], [197, 1.91], [224, 1.61], [232, 1.66], [245, 1.72], [262, 1.8], [275, 1.52], [281, 1.63], [294, 1.83], [304, 1.52], [327, 1.73], [483, 1.59], [493, 1.64], [495, 2.01], [513, 1.94], [554, 1.48], [564, 1.64], [574, 1.69], [595, 1.46], [638, 1.43], [639, 1.46], [760, 1.31], [761, 1.28]]}, {"at": "q = (1/4, 1/4, 1/4)", "percent_of_zone": 50.0, "modes_as_cm-1_and_gruneisen_parameter": [[176, 1.16], [187, 1.57], [230, 1.31], [247, 1.51], [257, 1.55], [266, 1.73], [277, 1.73], [282, 1.5], [293, 1.45], [299, 1.5], [303, 1.67], [320, 1.65], [499, 1.79], [509, 1.7], [527, 1.39], [530, 1.38], [562, 1.46], [571, 1.57], [581, 1.54], [594, 1.39], [648, 1.53], [652, 1.5], [768, 1.27], [769, 1.27]]}, {"at": "q = (1/4, 1/2, 1/4)", "percent_of_zone": 25.0, "modes_as_cm-1_and_gruneisen_parameter": [[246, 1.52], [246, 1.52], [249, 1.31], [249, 1.31], [268, 1.46], [268, 1.46], [283, 1.53], [283, 1.53], [297, 1.41], [297, 1.41], [320, 1.6], [320, 1.6], [512, 1.52], [512, 1.52], [520, 1.51], [520, 1.51], [571, 1.44], [571, 1.44], [585, 1.48], [585, 1.48], [732, 1.31], [732, 1.31], [737, 1.34], [737, 1.34]]}]}, "measured": ["Measured: density 6.45 g/cm³ (FeB type, directly measured, not X-ray, direct density measurement).", "Measured: density 6.2 g/cm³ (288 K).", "Measured: heat capacity 35.8 J/(mol K) (orthorhombic, 298.15 K).", "Measured: volume 8.59 Å³/atom (300 K, diffraction).", "Measured: volume 8.58 Å³/atom (diffraction)."], "structure": {"cell": {"a": 5.482, "b": 2.957, "c": 4.107}, "sites": [["Mn", "4c", 0.1748, 0.25, 0.1225], ["B", "4c", 0.0339, 0.25, 0.6161]], "relaxed_in": "r²SCAN", "starting_structure": "a measured one from the Crystallography Open Database"}, "ground_state": {"method": "r²SCAN", "program": "dft", "energy_above_hull_meV_per_atom": 0, "magnetic_order": "ferromagnetic"}, "notes_on_the_results": {"notes": ["As a check, a set that samples the zone more coarsely (6 special wavevectors, in supercells of up to 32 atoms) gives a mean coefficient of 7.2 × 10⁻⁶/K and a mean Grüneisen parameter of 1.54. Along an axis the two sets' coefficients differ by up to 0.6 × 10⁻⁶/K. Both sets were chosen by the learned potential PET-OMat, which gives 2.6 × 10⁻⁶/K for the mean coefficient, on a structure that the potential relaxed and DFT didn't.", "In the coarser set of wavevectors, the Grüneisen parameters of the groups of modes differ by up to 0.03, and their mean frequencies by up to 1%.", "No mode at these wavevectors has a negative Grüneisen parameter.", "In DFT the crystal has no imaginary mode at the wavevectors that were calculated for these numbers, near the volume that zero-point motion gives it. The electrons are smeared by 0.25 eV, which can hide an instability that comes from states near the Fermi level. The crystal is stable throughout the zone in the learned potential PET-OMat, on a structure that the potential relaxed and DFT didn't.", "A separate calculation of its harmonic spectrum, by frozen waves, found no imaginary mode at its own wavevectors."]}, "run_times": {"this_property": ["The learned potential PET-OMat, relaxation, and quasi-harmonic phonons in supercells (8-atom unit cell): 2.3 min on 4 vCPUs (AMD EPYC).", "r²SCAN single point, 298 runs (spin-polarised): from 10 s (8 atoms, 1,296 k-points) to 2.1 min (32 atoms, 96 k-points) on 16 vCPUs, summing to 4.5 h.", "r²SCAN single point, 2 runs (32 atoms, 96 k-points, spin-polarised): 2.0 to 2.1 min each on 16 vCPUs (AMD EPYC).", "Together these used 74 vCPU-hours."]}}